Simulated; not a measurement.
{"formula": "Ba2SrOs3O12", "space_group": "R-3m", "property": "Mössbauer parameters", "of": {"nucleus": "189Os"}, "method": {"name": "r²SCAN", "program": "dft", "known_error": "In our tests its isomer shifts missed 5 measured ones by 0.18 mm/s on average, of a range of 5.3."}, "notes": ["The parameters are for atoms at rest. They are calculated with harder PAW data than usual. Velocities are for the γ ray of 36.2 keV. The coupling is eQVzz, for the ground level's tabulated quadrupole moment Q of +860 mb (Stone, IAEA, INDC(NDS)-0833, 2021).", "The isomer shift is against a source of ¹⁸⁹Ir, from the density at the nucleus by a straight line that is fitted to the measured shifts of 5 sites. So few sites, none of them in an alloy, make the known error itself unsure, and three of them are complex ions, which we calculated in salts of our own choice. We haven't compared this nucleus's calculated couplings with measured ones.", "Spin–orbit coupling is left out, which can move the gradients at and beside Os. In our tests it moved some heavy elements' by next to nothing, and Bi's in Bi₂Se₃ by over half.", "Where the asymmetry is near 1, the signs and Vzz's axis say little."], "caution": "The crystal's structure or ground state is in some doubt; see the notes after the results.", "structure": {"cell": {"a": 7.297, "c": 16.362}, "sites": [["Ba", "6c", 0, 0, 0.3959], ["Sr", "3a", 0, 0, 0], ["Os", "9d", 0.5, 0, 0.5], ["O", "18h", 0.1373, 0.8627, 0.1436], ["O", "18h", 0.1358, 0.8642, 0.7267]], "relaxed_in": "r²SCAN", "starting_structure": "a calculated one from the Alexandria database"}, "values": {"sites": {"Os": {"isomer_shift_mm_per_s": -0.98}}}, "ground_state": {"method": "r²SCAN", "program": "dft", "energy_above_hull_meV_per_atom": 31, "magnetic_order": "none"}, "notes_on_the_results": {"notes": ["By Löwdin's projections, Os's d orbitals hold 5.65 electrons, and dxy + dx²−y² − (dxz + dyz)/2 − dz² is +0.25, with z along the axis of Vzz. These counts move charge from anions to cations, so they compare only between sites with like neighbours, and to about 0.03 electron. A positive imbalance makes Vzz more positive, but uneven p orbitals, which aren't counted, often outweigh it.", "The remaining notes are on the crystal's structure and ground state.", "In r²SCAN, a gap as narrow as this crystal's is often half the real one, or less."]}, "run_times": {"this_property": ["r²SCAN single point with electric field gradients (18 atoms, 175 k-points, 800 eV cutoff): 51 s on 4 vCPUs (Intel Xeon).", "r²SCAN single point (18 atoms, 175 k-points): 17 s on 4 vCPUs (AMD EPYC).", "Together these used 4.5 vCPU-minutes."]}}